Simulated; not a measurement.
{"formula": "SrMgAu10", "space_group": "Pmmm", "property": "electric field gradients and quadrupole couplings", "method": {"name": "r²SCAN", "program": "dft", "known_error": "These runs use's own PAW data, which differ from the ground state's."}, "notes": ["The gradients are for atoms at rest. Vzz is the tensor's principal value of largest size. A coupling is the size of eQVzz/h, for the isotope's tabulated quadrupole moment Q (Stone, IAEA, INDC(NDS)-0833, 2021). A site's number counts its element's sites in the structure's order.", "Spin–orbit coupling is left out, which can move the gradients at and beside Au. In our tests it moved some heavy elements' by next to nothing, and Bi's in Bi₂Se₃ by over half."], "caution": "Some of these results are doubtful; see the notes after them.", "values": {"sites": {"Sr": {"Vzz_1e21_V_per_m2": 4.2, "asymmetry": 0.71, "isotope": "87Sr", "quadrupole_coupling_size_MHz": 31.0, "highest_NQR_line_MHz": 4.95}, "Mg": {"Vzz_1e21_V_per_m2": 2.03, "asymmetry": 0.49, "isotope": "25Mg", "quadrupole_coupling_size_MHz": 9.79, "highest_NQR_line_MHz": 2.81}, "Au1": {"Vzz_1e21_V_per_m2": 25.8, "asymmetry": 0.61, "Vzz_axis": "along b", "isotope": "197Au", "quadrupole_coupling_size_MHz": 341, "highest_NQR_line_MHz": 181}, "Au2": {"Vzz_1e21_V_per_m2": -29.5, "asymmetry": 0.2, "Vzz_axis": "along c", "isotope": "197Au", "quadrupole_coupling_size_MHz": 390, "highest_NQR_line_MHz": 196}, "Au3": {"Vzz_1e21_V_per_m2": -18.4, "asymmetry": 0.08, "Vzz_axis": "along a", "isotope": "197Au", "quadrupole_coupling_size_MHz": 244, "highest_NQR_line_MHz": 122}, "Au4": {"Vzz_1e21_V_per_m2": -23.8, "asymmetry": 0.71, "Vzz_axis": "along a", "isotope": "197Au", "quadrupole_coupling_size_MHz": 315, "highest_NQR_line_MHz": 171}, "Au5": {"Vzz_1e21_V_per_m2": 24.8, "asymmetry": 0.88, "Vzz_axis": "at 62° to its shortest bond (to Au)", "isotope": "197Au", "quadrupole_coupling_size_MHz": 329, "highest_NQR_line_MHz": 184}}}, "structure": {"cell": {"a": 4.698, "b": 5.524, "c": 9.561}, "sites": [["Sr", "1a", 0, 0, 0], ["Mg", "1g", 0, 0.5, 0.5], ["Au", "1d", 0.5, 0, 0.5], ["Au", "1f", 0.5, 0.5, 0], ["Au", "2q", 0, 0, 0.3454], ["Au", "2r", 0, 0.5, 0.1997], ["Au", "4v", 0.5, 0.2463, 0.2469]], "relaxed_in": "r²SCAN", "starting_structure": "a calculated one from the Alexandria database"}, "ground_state": {"method": "r²SCAN", "program": "dft", "energy_above_hull_meV_per_atom": 74, "magnetic_order": "none"}, "notes_on_the_results": {"notes": ["By Löwdin's projections in the DFT code, Au1's d orbitals hold 9.76 electrons, and dxy + dx²−y² − (dxz + dyz)/2 − dz² is −0.06, with z along the axis of Vzz; Au2's d orbitals hold 9.75 electrons, and dxy + dx²−y² − (dxz + dyz)/2 − dz² is +0.04, with z along the axis of Vzz; Au5's d orbitals hold 9.74 electrons, and dxy + dx²−y² − (dxz + dyz)/2 − dz² is −0.04, with z along the axis of Vzz. These counts move charge from anions to cations, so they compare only between sites with like neighbours, and to about 0.03 electron. A positive imbalance makes Vzz more positive, but uneven p orbitals, which aren't counted, often outweigh it.", "The gradient at Au1, Au2, Au3, Au4 and Au5 is less sure than the known error says. Those of linear gold(I) were 11 to 38% too small, and those of square-planar gold(III) up to 1.9 mm/s off, most of all where the measured one is near zero.", "At Sr and Mg, a coarser mesh of k-points may change the gradient by up to a quarter, or by 0.04 × 10²¹ V/m² where it is small.", "Where the asymmetry is near 1, Vzz's sign and axis say little."]}, "run_times": {"this_property": ["r²SCAN single point with electric field gradients (12 atoms, 792 k-points): 2.6 min on 4 vCPUs (Intel Xeon).", "r²SCAN single point with electric field gradients on a coarser k-mesh as a check (12 atoms, 378 k-points): 53 s on 4 vCPUs (Intel Xeon).", "r²SCAN single point (12 atoms, 378 k-points): 28 s on 16 vCPUs (Intel Xeon).", "Together these used 21 vCPU-minutes."]}}